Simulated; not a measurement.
{"formula": "MgBeSe2", "space_group": "Cm", "property": "electronic permittivity and Born charges", "method": {"name": "HSE06 perturbation theory, with the ions held, on the structure from r²SCAN", "program": "dft", "known_error": "In our tests of HSE06 on 19 crystals without moments, the electronic permittivity was typically 2% from the measured one, and at worst 35% too low."}, "notes": ["The indices and the reflectance, at normal incidence, hold well below the gap and above the vibrations, and the polarisability is by Clausius and Mossotti's relation. A single permittivity is a mean over directions, and the single index and the reflectance follow from the mean electronic permittivity. The principal indices are listed lowest first, and the birefringence is their spread.", "Tensors have x along a and y in the plane of a and b, and a Born tensor is that of the atom at its site's listed position, with a row for each direction of the field. An element's sites are numbered in the structure's order.", "The structure's stability wasn't tested in HSE06.", "The remaining notes are on the crystal's structure and ground state.", "The gap in r²SCAN is typically 20 to 30% too narrow, by our tests."], "caution": "Some of these results are doubtful; see the notes after them.", "structure": {"cell": {"a": 12.912, "b": 3.875, "c": 6.926, "beta": 99.02}, "sites": [["Mg", "2a", 0, 0, 0], ["Mg", "2a", 0.241, 0, 0.7266], ["Be", "2a", 0.4894, 0, 0.4793], ["Be", "2a", 0.748, 0, 0.2476], ["Se", "2a", 0.2002, 0, 0.0782], ["Se", "2a", 0.4404, 0, 0.7742], ["Se", "2a", 0.6658, 0, 0.5121], ["Se", "2a", 0.9247, 0, 0.323]], "relaxed_in": "r²SCAN", "starting_structure": "a calculated one from the Alexandria database"}, "values": {"electronic_permittivity": 4.94, "refractive_index": 2.22, "principal_refractive_indices": [2.216, 2.223, 2.227], "birefringence": 0.011, "reflectance_below_the_gap": 0.144, "electronic_polarisability_Å3_per_formula_unit": 11.6, "electronic_permittivity_tensor": [[4.92, 0, -0.01], [0, 4.96, 0], [-0.01, 0, 4.94]], "born_charges_e": [{"site": "Mg1", "mean": 1.93, "tensor": [[1.88, 0, 0], [0, 1.79, 0], [0.1, 0, 2.12]]}, {"site": "Mg2", "mean": 1.94, "tensor": [[1.94, 0, 0.11], [0, 1.76, 0], [0.04, 0, 2.13]]}, {"site": "Be1", "mean": 1.76, "tensor": [[1.77, 0, -0.02], [0, 1.89, 0], [-0.12, 0, 1.61]]}, {"site": "Be2", "mean": 1.74, "tensor": [[1.76, 0, -0.14], [0, 1.94, 0], [-0.09, 0, 1.51]]}, {"site": "Se1", "mean": -1.87, "tensor": [[-1.6, 0, -0.04], [0, -2.19, 0], [-0.1, 0, -1.83]]}, {"site": "Se2", "mean": -1.88, "tensor": [[-1.81, 0, 0.08], [0, -1.64, 0], [0.11, 0, -2.21]]}, {"site": "Se3", "mean": -1.82, "tensor": [[-2.12, 0, 0.09], [0, -1.53, 0], [0.16, 0, -1.81]]}, {"site": "Se4", "mean": -1.79, "tensor": [[-1.82, 0, -0.08], [0, -2.01, 0], [-0.1, 0, -1.54]]}]}, "ground_state": {"method": "r²SCAN", "program": "dft", "energy_above_hull_meV_per_atom": 60, "magnetic_order": "none"}, "notes_on_the_results": {"notes": ["Those differ slightly, which adds to the error of any difference between the runs, and can by itself fail a check.", "The field's first k-mesh was too coarse, so HSE06's response is from a finer one."]}, "run_times": {"this_property": ["HSE06 single point (8 atoms, 16 k-points): 8 s on 16 vCPUs (AMD EPYC).", "HSE06 DFPT permittivity and Born charges with their ground state (8 atoms, 16 k-points): 4.8 min on 16 vCPUs (AMD EPYC).", "r²SCAN DFPT permittivity and Born charges with their ground state (8 atoms, 16 k-points): 46 s on 4 vCPUs (AMD EPYC).", "r²SCAN DFPT permittivity and Born charges with their ground state (8 atoms, 60 k-points, further k-points of its own for the field's response): 13 s on 16 vCPUs (AMD EPYC).", "HSE06 DFPT permittivity and Born charges with their ground state (8 atoms, 72 k-points, further k-points of its own for the field's response): 74 s on 32 vCPUs (AMD EPYC).", "Together these used 2.1 vCPU-hours."]}}